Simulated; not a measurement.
{"formula": "Mg3PN", "space_group": "P2_1/m", "property": "effective masses", "method": {"name": "r²SCAN without spin–orbit coupling or phonons, as the bare bands' conductivity masses, averaged over each edge's carriers at 300 K", "program": "The DFT code and BoltzTraP2 26.3.1", "known_error": "In our tests against HSE06 with spin–orbit coupling, r²SCAN's mean masses were 8% off for the electrons of 12 semiconductors and 13% off for the holes of nine, which were mostly too light."}, "notes": ["A carrier's mass is the harmonic mean over directions.", "The distance to the next band is the least at one k-point, among the states within 0.1 eV of the edge.", "The remaining notes are on the crystal's structure and ground state.", "The gap in r²SCAN is typically 20 to 30% too narrow, by our tests."], "caution": "The crystal's structure or ground state is in some doubt; see the notes after the results.", "structure": {"cell": {"a": 6.432, "b": 4.092, "c": 7.117, "beta": 108.15}, "sites": [["Mg", "2e", 0.044, 0.25, 0.13], ["Mg", "2e", 0.3122, 0.25, 0.8415], ["Mg", "2e", 0.6883, 0.25, 0.6272], ["P", "2e", 0.4977, 0.25, 0.2524], ["N", "2e", 0.9938, 0.25, 0.8224]], "relaxed_in": "r²SCAN", "starting_structure": "a calculated one from the Alexandria database"}, "values": {"electron_mass_mₑ": 0.28, "electron_masses_by_direction_mₑ": {"at 20° from the normal to the bc plane": 0.21, "along b": 0.3, "at 20° from c": 0.36}, "electron_density_of_states_mass_mₑ": 0.27, "effective_density_of_conduction_states_at_300_K_per_cm3": 3.6e+18, "conduction_bottom_at": "Γ", "distance_to_the_next_conduction_band_eV": 0.59, "hole_mass_mₑ": 1.1, "hole_masses_by_direction_mₑ": {"along c": 0.63, "along b": 1.1, "normal to the bc plane": 6.2}, "hole_density_of_states_mass_mₑ": 2.3, "effective_density_of_valence_states_at_300_K_per_cm3": 8.7e+19, "valence_top_at": "Γ", "distance_to_the_next_valence_band_eV": 0.0}, "ground_state": {"method": "r²SCAN", "program": "dft", "energy_above_hull_meV_per_atom": 77, "magnetic_order": "none"}, "notes_on_the_results": {"notes": ["The remaining notes are on the crystal's structure and ground state.", "The crystal lies 77 meV per atom above another structure of this formula, one built by analogy with a form of Ca₃AsN, in space group Pnma."]}, "run_times": {"this_property": ["r²SCAN single point with band energies (10 atoms, 54 k-points, bands at 88 k-points): 17 s on 4 vCPUs (Intel Xeon).", "r²SCAN single point with band energies, 4 runs (10 atoms, 54 k-points): from 5 s (bands at 320 k-points) to 12 s (bands at 261 k-points) on 16 vCPUs (Intel Xeon), summing to 37 s.", "BoltzTraP2, band interpolation and Boltzmann transport (10 atoms, 5 bands, 604 irreducible k-points): 6 s on 4 vCPUs (AMD EPYC).", "Together these used 11 vCPU-minutes."]}}